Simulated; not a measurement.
{"guest": "F", "face": "Co(0001)", "about": "F on the face and between the atoms under it. That bears on whether it gathers at the face of a growing film of Co, or is buried in it.", "coverage": "2 F atoms in the cell, or 4.2 on each nm². One goes under the face while the others stay on their sites.", "method": "Plane-wave PAW DFT in VASP 6.6.1, with its usual datasets at 450 eV. rev-vdW-DF2 made the structures, from the proposals of the learned potential PET-MAD. RPBE, BEEF-vdW and r²SCAN+rVV10 are single points on those, with all lengths scaled to each one's own lattice. The face is an ideal one, in a small cell with no other defect, and energies are electronic unless they say otherwise. The slab is Co54, 10.0 Å thick with its lowest 18 atoms held, in a cell of 0.48 nm² by 23.5 Å. Its k-mesh is 3×3 for structures and 5×5 for energies, which are extrapolated from a Gaussian smearing of 0.2 eV, and have a dipole correction. The slab is a ferromagnet in every run, and rev-vdW-DF2's nonlocal term has its form for spin. Against rev-vdW-DF2's, lengths are +1.7% in RPBE, +1.2% in BEEF-vdW, -0.2% in r²SCAN+rVV10. A depth is measured from the surface that a ball of radius 4 Å traces as it rolls over the film's nuclei. An atom is on the face where that is negative, shallow down to 2.15 Å, and deep from there to 4.3 Å.", "search": "PET-MAD relaxed 64 layers on the lone atom's sites, and DFT 2 of them. The layer is the lowest whose atoms all stay apart and on the face. The atom that goes under is PET-MAD's most weakly bound, among those whose removal moves no other by over 0.9 Å, if there are any. PET-MAD relaxed 224 starts of that atom, on the face and under it, and found 28 minima that leave the other atoms on their sites. DFT relaxed the lowest few of each zone, and also started in up to three shallow holes where PET-MAD has no minimum. A zone's state is the lowest that ended there. Any structure in which whole planes of the film had slid was set aside, even if lower, since these values are for the unfaulted film. PET-MAD then tried 96 bands between near minima, and 48 pushes of the atom. A top is the highest saddle that DFT converged on the lowest route that was found between two states, and was followed down on both sides. A route may begin at any site on the face whose depth is less than −0.8 Å, since moves along the face are taken to be easier. A lower state or route may exist, and a hop this near the face needn't have the bulk's barrier. Last, as a test, each buried state with a film atom over 0.6 Å off its clean site was shaken at random, by about 0.08 Å an atom, and relaxed again. One such shake can miss an unstable state.", "known_errors": ["Our check against measurements, mostly quoted ones, had only lone atoms in pure metals, with no halogen and only two on a lattice site. It added the interstitials' zero-point energies. For the deepest H's energy against the enthalpy of solution in the bulk, in 14 cases (H), rev-vdW-DF2 was off by a mean 0.11 eV (24% of their mean size), and by 21% in the changes between them, which met our mark. The first figure is 42% in RPBE, 52% in BEEF-vdW and 23% in r²SCAN+rVV10. For the face's state against the deepest, beside the enthalpy of segregation, in 15 cases (C, S, Si and H), rev-vdW-DF2 was off by a mean 0.29 eV (23% of their mean size), and by 56% in the changes between them, which missed our mark. The first figure is 25% in RPBE, 25% in BEEF-vdW and 30% in r²SCAN+rVV10. Those on a lattice site were off by 0.70 eV (50%) and 0.75 eV (79%), against measurements that we had marked beforehand as weak.", "For the barriers against measured ones, most of which are of diffusion in the bulk and were set beside the inner hop's, in 15 cases (C, H, N and O), rev-vdW-DF2 was off by a mean 0.24 eV (18% of their mean size), and by 34% in the changes between them, which missed our mark. The first figure is 17% in RPBE, 19% in BEEF-vdW and 19% in r²SCAN+rVV10.", "In random samples, the differences between a case's states and tops moved by a mean 0.01 eV (1% of their mean size) and at most 0.10 eV, in 174 cases, with two more k-points each way in rev-vdW-DF2. Lone atoms' formation energies then moved by a mean 0.01 eV (1% of their mean size) and at most 0.14 eV, in 171 cases. The Bader charges' grid wasn't tested.", "Our DFT code, a second code with its own datasets, differed on the energies between states and tops by a mean 0.02 eV (1% of their mean size) and at most 0.14 eV, in 122 cases, and in r²SCAN+rVV10 by a mean 0.02 eV (1% of their mean size) and at most 0.15 eV, in 122 cases. It didn't repeat the formation energies.", "On lattice sites, a larger slab moved those differences in rev-vdW-DF2 by a mean 0.11 eV (13% of their mean size) and at most 0.53 eV, in 18 cases, and the formation energies by a mean 0.09 eV (5% of their mean size) and at most 0.59 eV, in 20 cases.", "Between the atoms, a larger slab moved those differences in rev-vdW-DF2 by a mean 0.08 eV (4% of their mean size) and at most 0.37 eV, in 9 cases, and the formation energies by a mean 0.05 eV (4% of their mean size) and at most 0.20 eV, in 9 cases.", "With three times the starts, on the same potential, 1 of 119 states and 1 of 15 tops were new or over 0.05 eV lower."], "barriers": {"from the face to the shallow state": "None is given, as the shallow state fell when shaken.", "from the shallow state to the deep state": "None is given, as the shallow state fell when shaken."}, "doubts": ["Some of these results are doubtful; see the notes after them."], "notes_on_the_results": {"doubts": ["The state on the face isn't the lowest that was found. A structure with a further guest on another site lies 0.09 eV lower, in rev-vdW-DF2 on the structures' mesh, and such structures weren't sought for themselves.", "The shallow state isn't the lowest that was found. A structure with one of the film's atoms moved by over 1.5 Å lies 0.94 eV lower, in rev-vdW-DF2 on the structures' mesh, and such structures weren't sought for themselves."]}, "run_times": ["rev-vdW-DF2 single points on a crystal at several volumes in VASP (2 atoms): 432 s on 16 vCPUs (AMD EPYC).", "RPBE single points on a crystal at several volumes in VASP (2 atoms): 76 s on 16 vCPUs (AMD EPYC).", "BEEF-vdW single points on a crystal at several volumes in VASP (2 atoms): 399 s on 16 vCPUs (AMD EPYC).", "r²SCAN+rVV10 single points on a crystal at several volumes in VASP (2 atoms): 214 s on 16 vCPUs (AMD EPYC).", "a search with the learned potential PET-MAD, 8 runs (54 to 56 atoms): 16 to 4,753 s each on 16 vCPUs (AMD EPYC, Intel Xeon).", "rev-vdW-DF2 relaxation of a slab in VASP, with the learned potential PET-MAD choosing the steps, 23 runs (54 to 56 atoms): 1,189 to 9,400 s each on 16 vCPUs (AMD EPYC, Intel Xeon).", "rev-vdW-DF2 single point on a slab in VASP, with Bader's charges by critic2, 8 runs (54 to 56 atoms): 1,831 to 10,888 s each on 16 vCPUs (AMD EPYC, Intel Xeon).", "RPBE, BEEF-vdW and r²SCAN+rVV10 single points on a slab in VASP, 5 runs (54 to 56 atoms): 6,927 to 14,249 s each on 16 vCPUs (AMD EPYC).", "rev-vdW-DF2 test for spin, force constants of a guest, and single point without it in VASP, 5 runs (56 atoms): 2,553 to 4,808 s each on 16 vCPUs (AMD EPYC, Intel Xeon).", "rev-vdW-DF2 search for a saddle in VASP, with the learned potential PET-MAD choosing the steps, 8 runs (56 atoms): 4,559 to 17,647 s each on 16 vCPUs (AMD EPYC, Intel Xeon).", "rev-vdW-DF2 relaxations from a saddle's two sides in VASP, with the learned potential PET-MAD choosing the steps (56 atoms): 18,971 s on 16 vCPUs (AMD EPYC).", "rev-vdW-DF2 band between two minima in VASP, with the learned potential PET-MAD choosing the steps, 3 runs (56 atoms): 18,742 to 28,973 s each on 32 vCPUs (AMD EPYC, Intel Xeon).", "rev-vdW-DF2 relaxation of a molecule, and its single points in four functionals, in VASP, 2 runs (2 atoms): 132 to 278 s each on 16 vCPUs (AMD EPYC, Intel Xeon)."]}